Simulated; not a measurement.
{"series": "Crystals of M(C12H19N2)3 (C12H19N2 is CC(C)N=C(C#CC1CC1)[N-]C(C)C)", "what_changes": "the metal M, or the crystal's form", "about": "These values are gathered from the members' own records, and the series may have further members that aren't given here. A pair of members is compared in the methods that have both. The methods disagree on it if two put it in opposite orders, each by more than any stated margin, and it's otherwise too close to tell if one is within that margin. Signs are counted likewise. A percentage is null where the mean size is within the margin. Agreement between methods doesn't show that they're right.", "quantities": [{"quantity": "the static energy of sublimation, in kJ/mol", "methods_and_checks": ["Plane-wave PAW DFT in VASP 6.6.1, at 520 eV, without spin–orbit coupling. rev-vdW-DF2 relaxed the crystal, with its cell and in its starting symmetry unless a mode at Γ proved clearly unstable, and the free molecule. r²SCAN-D4, r²SCAN+rVV10 and, in all but the dearest crystals, PBE0-D4 are single points on those structures. The compound is taken to stay this crystal and to evaporate whole: melting, other crystal forms, the loss of a ligand and decomposition weren't calculated, so a value doesn't show that it can be sublimed. In a check against measurements, rev-vdW-DF2 met our marks for enthalpies and temperatures, but missed our mark for changes between like compounds. They're mostly halides, carbonyls, cyclopentadienyls and β-diketonates, with no amide or alkoxide. Some vibrations, single points and gases' shapes were redone after its first scores. On 69 measured crystals the enthalpy's mean error was 13% in rev-vdW-DF2, 13% in r²SCAN-D4, 19% in r²SCAN+rVV10 and 11% in PBE0-D4, with biases of +8%, +3%, +17% and +3%. Part of that is the measurements', as two of one compound differ by 13% on average, in the 39 that have several. In rev-vdW-DF2 the change between 92 like pairs was off by 14 kJ/mol (81% of its mean size), with the right sign in 40 of the 53 changes of 10 kJ/mol or more. On 29, the kelvins at which a measured pressure is reached were off by 8%, 12%, 8% and 12%, in that order of methods, and the pressures by a mean 1.0, 1.6, 1.0 and 1.7 powers of ten. For the 16 metal-organics, hypothetical packings included, log10 of the calculated pressure over the measured one averaged +1.2, +1.9, +0.1 and +2.4, and 9 M(acac)3's entropies of sublimation were 12 to 20% too high, which r²SCAN+rVV10's high enthalpies offset. Hypothetical packings were off by 24% in 25 enthalpies and 15% in 6 temperatures, in rev-vdW-DF2. The worst temperature, ZrBr4's, was off by -44%."], "members": [{"member": "Sc(C12H19N2)3 in P-1, hypothetical, packed as its analogue in COD 7054823", "rev-vdW-DF2": 197.5, "r²SCAN-D4": 171.1, "r²SCAN+rVV10": 203.4, "PBE0-D4": 158.7}, {"member": "Y(C12H19N2)3 in P-1, hypothetical, packed as its analogue in COD 7054823", "rev-vdW-DF2": 204.2, "r²SCAN-D4": 176.4, "r²SCAN+rVV10": 208.3, "PBE0-D4": 165.7}, {"member": "La(C12H19N2)3 in P-1, hypothetical, packed as its analogue in COD 7054823", "rev-vdW-DF2": 201.6, "r²SCAN-D4": 174.6, "r²SCAN+rVV10": 202.9, "PBE0-D4": 168.9}, {"member": "Gd(C12H19N2)3 in P-1, hypothetical, packed as its analogue in COD 7054823", "rev-vdW-DF2": 203.5, "r²SCAN-D4": 175.8, "r²SCAN+rVV10": 207.2, "PBE0-D4": 165.8}, {"member": "Ho(C12H19N2)3 in P-1, COD 7054823", "rev-vdW-DF2": 203.7, "r²SCAN-D4": 175.7, "r²SCAN+rVV10": 207.9, "PBE0-D4": 164.9}, {"member": "Lu(C12H19N2)3 in P-1, hypothetical, packed as its analogue in COD 7054823", "rev-vdW-DF2": 202.8, "r²SCAN-D4": 174.3, "r²SCAN+rVV10": 207.3, "PBE0-D4": 163.0}], "agreement": {"margin": 2.0, "all methods": {"on_each_member's_sign": {"agree": 6, "disagree": 0}, "on_each_pair's_order": {"agree": 4, "disagree": 4, "too_close_to_tell": 7}}, "r²SCAN-D4 against rev-vdW-DF2": {"on_each_member's_sign": {"agree": 6, "disagree": 0}, "on_each_pair's_order": {"agree": 5, "disagree": 0, "too_close_to_tell": 10}, "mean_difference": -27.6, "mean_absolute_difference_as_percent_of_the_mean_size": 13.6, "mean_absolute_difference_in_changes_between_members_as_percent_of_their_mean_size": 33.6}, "r²SCAN+rVV10 against rev-vdW-DF2": {"on_each_member's_sign": {"agree": 6, "disagree": 0}, "on_each_pair's_order": {"agree": 6, "disagree": 0, "too_close_to_tell": 9}, "mean_difference": 3.95, "mean_absolute_difference_as_percent_of_the_mean_size": 2.0, "mean_absolute_difference_in_changes_between_members_as_percent_of_their_mean_size": 63.0}, "PBE0-D4 against rev-vdW-DF2": {"on_each_member's_sign": {"agree": 6, "disagree": 0}, "on_each_pair's_order": {"agree": 5, "disagree": 2, "too_close_to_tell": 8}, "mean_difference": -37.7, "mean_absolute_difference_as_percent_of_the_mean_size": 18.7, "mean_absolute_difference_in_changes_between_members_as_percent_of_their_mean_size": 96.5}}}]}